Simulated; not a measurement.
{"formula": "Fe3Mo5N8", "space_group": "C2/m", "property": "band gap", "method": {"name": "HSE06, without phonons or spin–orbit coupling", "program": "dft", "known_error": "In our tests HSE06 left no gap in two magnets that are measured to have one of about 1 eV or more."}, "notes": ["The calculation keeps the crystal's symmetry, so it could miss a gap that needs orbitals or charges to order, or atoms to pair.", "The remaining notes are on the crystal's structure and ground state.", "r²SCAN can give a metal moments that are too large, or that the real one lacks, and can choose the wrong order."], "structure": {"cell": {"a": 22.637, "b": 2.849, "c": 4.961, "beta": 101.25}, "sites": [["Fe", "2a", 0, 0, 0], ["Fe", "4i", 0.2485, 0, 0.2111], ["Mo", "2d", 0, 0.5, 0.5], ["Mo", "4i", 0.125, 0, 0.1183], ["Mo", "4i", 0.3737, 0, 0.3869], ["N", "4i", 0.0654, 0, 0.7274], ["N", "4i", 0.1838, 0, 0.8351], ["N", "4i", 0.3155, 0, 0.6645], ["N", "4i", 0.4339, 0, 0.7666]], "relaxed_in": "r²SCAN", "starting_structure": "a calculated one from the Materials Project"}, "values": {"band_gap_eV": 0.0}, "ground_state": {"method": "r²SCAN", "program": "dft", "energy_above_hull_meV_per_atom": 27, "band_gap_eV": 0.0, "magnetic_order": "antiferromagnetic"}, "run_times": {"this_property": ["HSE06 single point with band energies, 2 runs (32 atoms, 48 k-points, bands at 7 k-points, spin-polarised): 4.0 min each on 32 vCPUs (AMD EPYC).", "PBEsol+U single point, 6 runs (32 atoms, 10 k-points, spin-polarised): 15 to 53 s each on 4 vCPUs (AMD EPYC), summing to 3.2 min.", "PBEsol+U search for the lowest filling of the orbitals (32 atoms, 10 k-points, spin-polarised, light settings): 6.3 min on 4 vCPUs (AMD EPYC).", "Together these used 4.9 vCPU-hours."]}}